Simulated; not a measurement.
{"material": "HfO2 with Sr on 6.25% of the cation sites and compensating vacancies on 3.12% of the O sites, stress-free", "series": ["Fluorite oxides with 2 Sr on cation sites and 2 anion vacancies, in a cell of 32 formula units, stress-free: the host changes", "HfO2 with n Sr on cation sites and n anion vacancies, in a cell of 32 formula units, stress-free: the number n changes", "HfO2 with 2 X on cation sites and 2 anion vacancies, in a cell of 32 formula units, stress-free: the element X changes", "HfO2 with 2 Sr on cation sites and 2 anion vacancies, in a cell of 32 formula units, stress-free: the dopants' arrangement changes"], "method": "Plane-wave PAW DFT in our DFT code, with static nuclei, in a neutral periodic cell of 32 formula units, Hf30Sr2O62. Structures were searched with the learned potential PET-MAD, which also proposed the steps, and relaxed on r²SCAN+rVV10's forces at the k-point (¼, ¼, ¼). Values in r²SCAN, PBEsol and LDA are each relaxed again in that functional, on its own lattice, and HSE06's are single points on the r²SCAN+rVV10 structures. Energies, gaps and charges are taken on four k-points that include Γ, after a search for lower electronic states, which also tries spin in the main method, and in the others if the gap is narrow. A gap is between the last filled and the first empty level there, a defect's included. The smooth cutoff is centred at 570 eV, or 510 eV in HSE06. The cell's edges are free and its angles held, but for the monoclinic phase's own. The polar phase's long axis is a, its polar and spacer layers alternate along b, and its polar axis is c. Space groups are those of the pure oxides. Each phase was tested for a plateau by relaxing its atoms further, towards 0.001 eV/Å, and then its cell if they moved, and any fall of over 0.5 meV per formula unit was kept. The cations are in one fixed quasi-random arrangement. Coordinations are Hoppe's effective ones, with their weighted bond lengths. PET-MAD tried each compensating vacancy or guest anion on each site in turn, separately in each stress-free phase. With several such vacancies that reaches only a few of their arrangements, so a phase's lowest one may lie several to tens of meV per formula unit under the one that is given. The search for the tetragonal phase leans against forms in which Hf and Zr lose their eighth bond, and of two searches for a sevenfold phase, one that keeps it whole is preferred to one that half collapses. Two cells' levels are lined up by the mean electrostatic potential at their O atoms. There is no vibrational, surface or interface energy.", "known_errors": ["The checks against measurements give mean differences, for r²SCAN+rVV10 unless another method is named. Our marks were set beforehand. A value's is in brackets, and changes between compositions or stresses have to be within 50% of their size, with 80% going the right way.", "The polar phase's lattice constants, against measured ones of HfO2 with Ce, Y or Zr and of ZrO2: 0.6% off on 16 values (mark 1%). This met our marks.", "The HSE06 gap, against a film of Hf0.5Zr0.5O2: 6% too high on 1 value (mark 10%). This met our marks.", "The tetragonal phase's energy over the monoclinic's at 0 K, against the heats of that change in hot HfO2 and ZrO2: 28% too high on 2 values (mark 30%); the change is 98% off. This missed our marks.", "Whether the dopants with which one lab found a high remanent polarisation (Y, La, Sr, Ba, Nd, Sm and Er) favour polar over monoclinic HfO2, at 6.25%, more than those with a low one (Al, Ga, In, Mg, Co and Ni): 42 of 42 pairs go the right way. This met our marks. The order within either group wasn't tested.", "Which way HfO2's phases move with more Y, Sr, Ba, Mg or Ce, against experiment: 5 of 6 go the right way. This met our marks. The wrong one is Mg's.", "Other dopants weren't checked, nor the effects of vacancies or strain.", "VASP's r²SCAN+rVV10 differs by 6% on 23 energies (of 36 meV per formula unit on average).", "In undoped crystals, on 33 energies (of 47 meV per formula unit on average), the differences from the RPA are 6% for r²SCAN+rVV10, 33% for r²SCAN, 13% for PBEsol, 35% for LDA and 50% for HSE06.", "A doped cell's stress-free phases are searched twice, the second time harder. So a lower form may remain.", "Another quasi-random arrangement of the dopants changed 84 energies between phases by 24% on average, and 28 meV per formula unit at most."], "doubts": ["Some of these results are doubtful; see the notes after them."], "energy_over_the_polar_phase_meV_per_formula_unit": {"monoclinic (P2₁/c)": {"r²SCAN+rVV10": -4.5, "r²SCAN": -22.9, "PBEsol": -22.5, "LDA": -8.9, "HSE06": -34.9, "methods_agree_on_the_sign": "yes"}, "antipolar orthorhombic (Pbca)": {"r²SCAN+rVV10": -25.4, "r²SCAN": -23.8, "PBEsol": -22.9, "LDA": -24.3, "HSE06": -23.4, "methods_agree_on_the_sign": "yes"}, "tetragonal (P4₂/nmc)": {"r²SCAN+rVV10": -13.9, "r²SCAN": -12.2, "PBEsol": -15.4, "LDA": -21.2, "HSE06": -18.3, "methods_agree_on_the_sign": "yes"}}, "lowest_of_these": {"r²SCAN+rVV10": "antipolar", "r²SCAN": "antipolar or monoclinic (within 2 meV)", "PBEsol": "antipolar or monoclinic (within 2 meV)", "LDA": "antipolar", "HSE06": "monoclinic"}, "r²SCAN+rVV10_over_the_polar_phase_in_two_other_quasi_random_arrangements_searched_once_meV_per_formula_unit": [{"monoclinic": -11.7, "antipolar": -51.2, "tetragonal": -1.2, "Pbcn": 63.6}, {"monoclinic": -13.9, "antipolar": -23.5, "tetragonal": -25.5}], "changes": {"from": "HfO2, stress-free", "the monoclinic (P2₁/c) phase's energy over the polar phase's, in meV per formula unit": {"r²SCAN+rVV10": 39.7, "r²SCAN": 38.8, "PBEsol": 38.3, "LDA": 40.7, "HSE06": 34.4, "methods_agree_on_the_sign": "yes"}, "the antipolar orthorhombic (Pbca) phase's energy over the polar phase's, in meV per formula unit": {"r²SCAN+rVV10": -5.6, "r²SCAN": -7.8, "PBEsol": -6.2, "LDA": -5.7, "HSE06": -10.0, "methods_agree_on_the_sign": "yes"}, "the tetragonal (P4₂/nmc) phase's energy over the polar phase's, in meV per formula unit": {"r²SCAN+rVV10": -95.2, "r²SCAN": -94.9, "PBEsol": -90.7, "LDA": -89.5, "HSE06": -95.5, "methods_agree_on_the_sign": "yes"}, "the polar phase's gap, in eV": {"r²SCAN+rVV10": -0.9, "r²SCAN": -0.83, "PBEsol": -0.78, "LDA": -0.82, "HSE06": -0.94, "methods_agree_on_the_sign": "yes"}, "the polar phase's last filled and first empty levels, in eV": {"HSE06": [0.02, -0.93]}}, "phases": {"polar orthorhombic (Pca2₁)": {"search": "PET-MAD relaxed 203 starts, of which 176 kept this phase, and r²SCAN+rVV10 refined 12.", "r²SCAN+rVV10": {"a_b_c_A": [5.258, 5.021, 5.094], "volume_per_cation_site_A3": 33.62, "by_element": {"Sr": {"coordination": 6.1, "bond_A": 2.447, "bader_charge_e": 1.59}, "Hf": {"coordination": 6.5, "bond_A": 2.124, "bader_charge_e": 2.72}, "O": {"coordination": 3.3, "bond_A": 2.127, "bader_charge_e": -1.37}}, "mean_anion_shifts_from_fluorite_A": {"tetragonal_along_a": 0.344, "polar_along_c": 0.279, "antipolar_along_c": 0.282}, "rms_shift_from_the_pure_phase_A": 0.15}, "r²SCAN": {"a_b_c_A": [5.274, 5.036, 5.11]}, "PBEsol": {"a_b_c_A": [5.254, 5.023, 5.093]}, "LDA": {"a_b_c_A": [5.206, 4.981, 5.047]}, "gap_eV": {"r²SCAN+rVV10": 4.08, "r²SCAN": 4.15, "PBEsol": 3.6, "LDA": 3.55, "HSE06": 5.2}, "lowest_sites_found": [{"what": "anion vacancy", "bonded_sites": ["Hf", "Hf", "Sr"], "nearest_dopant_A": 2.0, "nearest_vacancy_A": 6.9}, {"what": "anion vacancy", "bonded_sites": ["Hf", "Hf", "Sr"], "nearest_dopant_A": 2.0, "nearest_vacancy_A": 6.9}]}, "monoclinic (P2₁/c)": {"search": "PET-MAD relaxed 171 starts, of which 171 kept this phase, and r²SCAN+rVV10 refined 18.", "r²SCAN+rVV10": {"a_b_c_A": [5.307, 5.129, 5.187], "angles_deg": [90.0, 90.0, 98.4], "volume_per_cation_site_A3": 34.92, "by_element": {"Sr": {"coordination": 5.8, "bond_A": 2.399, "bader_charge_e": 1.59}, "Hf": {"coordination": 6.5, "bond_A": 2.118, "bader_charge_e": 2.71}, "O": {"coordination": 3.3, "bond_A": 2.125, "bader_charge_e": -1.36}}}, "r²SCAN": {"a_b_c_A": [5.339, 5.151, 5.188], "angles_deg": [90.0, 90.0, 98.5]}, "PBEsol": {"a_b_c_A": [5.313, 5.134, 5.183], "angles_deg": [90.0, 90.0, 98.7]}, "LDA": {"a_b_c_A": [5.252, 5.083, 5.149], "angles_deg": [90.0, 90.0, 98.8]}, "gap_eV": {"r²SCAN+rVV10": 3.98, "r²SCAN": 4.03, "PBEsol": 3.5, "LDA": 3.43, "HSE06": 5.08}, "last_filled_and_first_empty_levels'_shifts_from_the_polar_phase_eV": {"HSE06": [0.07, -0.04]}, "lowest_sites_found": [{"what": "anion vacancy", "bonded_sites": ["Hf", "Hf", "Sr"], "nearest_dopant_A": 2.0, "nearest_vacancy_A": 2.9}, {"what": "anion vacancy", "bonded_sites": ["Hf", "Hf", "Sr"], "nearest_dopant_A": 2.1, "nearest_vacancy_A": 2.9}]}, "antipolar orthorhombic (Pbca)": {"search": "PET-MAD relaxed 171 starts, of which 171 kept this phase, and r²SCAN+rVV10 refined 4.", "r²SCAN+rVV10": {"a_b_c_A": [5.207, 5.027, 5.124], "volume_per_cation_site_A3": 33.53, "by_element": {"Sr": {"coordination": 7.3, "bond_A": 2.518, "bader_charge_e": 1.6}, "Hf": {"coordination": 6.6, "bond_A": 2.123, "bader_charge_e": 2.72}, "O": {"coordination": 3.3, "bond_A": 2.126, "bader_charge_e": -1.37}}}, "r²SCAN": {"a_b_c_A": [5.222, 5.04, 5.138]}, "PBEsol": {"a_b_c_A": [5.206, 5.025, 5.121]}, "LDA": {"a_b_c_A": [5.156, 4.986, 5.076]}, "gap_eV": {"r²SCAN+rVV10": 4.63, "r²SCAN": 4.65, "PBEsol": 4.08, "LDA": 4.04, "HSE06": 5.79}, "last_filled_and_first_empty_levels'_shifts_from_the_polar_phase_eV": {"HSE06": [-0.05, 0.55]}, "lowest_sites_found": [{"what": "anion vacancy", "bonded_sites": ["Hf", "Hf", "Hf"], "nearest_dopant_A": 3.7, "nearest_vacancy_A": 5.3}, {"what": "anion vacancy", "bonded_sites": ["Hf", "Hf", "Hf"], "nearest_dopant_A": 3.7, "nearest_vacancy_A": 5.3}]}, "tetragonal (P4₂/nmc)": {"search": "PET-MAD relaxed 243 starts, of which 195 kept this phase, and r²SCAN+rVV10 refined 18.", "r²SCAN+rVV10": {"a_b_c_A": [5.152, 5.108, 5.091], "volume_per_cation_site_A3": 33.5, "by_element": {"Sr": {"coordination": 7.1, "bond_A": 2.487, "bader_charge_e": 1.6}, "Hf": {"coordination": 6.7, "bond_A": 2.133, "bader_charge_e": 2.73}, "O": {"coordination": 3.4, "bond_A": 2.139, "bader_charge_e": -1.37}}, "rms_shift_from_the_pure_phase_A": 0.39, "share_of_Hf_and_Zr_with_eight_bonds_of_those_that_vacancies_allow": 0.36}, "r²SCAN": {"a_b_c_A": [5.171, 5.121, 5.103]}, "PBEsol": {"a_b_c_A": [5.149, 5.106, 5.089]}, "LDA": {"a_b_c_A": [5.096, 5.061, 5.049]}, "gap_eV": {"r²SCAN+rVV10": 4.77, "r²SCAN": 4.78, "PBEsol": 4.21, "LDA": 4.2, "HSE06": 5.93}, "last_filled_and_first_empty_levels'_shifts_from_the_polar_phase_eV": {"HSE06": [-0.05, 0.68]}, "lowest_sites_found": [{"what": "anion vacancy", "bonded_sites": ["Hf", "Hf", "Hf", "Sr"], "nearest_dopant_A": 2.1, "nearest_vacancy_A": 3.3}, {"what": "anion vacancy", "bonded_sites": ["Hf", "Hf", "Hf", "Sr"], "nearest_dopant_A": 2.1, "nearest_vacancy_A": 3.3}]}, "non-polar orthorhombic (Pbcn)": {"search": "PET-MAD relaxed 339 starts, of which 188 kept this phase, and r²SCAN+rVV10 refined 6.", "not_found": "In r²SCAN+rVV10 it relaxed to a structure nearer to the polar phase. It ended 0.15 Å rms from the pure polar phase, with 0 atoms over 0.7 Å from its sites, and 9% of the way to another variant of it. That end lies at +0.0 meV per formula unit from the polar phase."}}, "r²SCAN+rVV10_structure_of_the_polar_phase": {"cell_A": [[10.515, 0.0, 0.0], [0.0, 10.043, 0.0], [0.0, 0.0, 10.187]], "fractional_positions": {"Sr": "0.0004 0.9858 0.0011; 0.2501 0.4883 0.2467", "Hf": "0.0180 0.0115 0.4971; 0.9820 0.2453 0.2482; 0.9807 0.2450 0.7511; 0.0145 0.5176 0.0042; 0.0199 0.5077 0.4981; 0.9892 0.7400 0.2562; 0.9894 0.7320 0.7308; 0.2325 0.0169 0.2554; 0.2323 0.0060 0.7467; 0.2562 0.2323 0.9808; 0.2657 0.2391 0.5062; 0.2328 0.5094 0.7507; 0.2684 0.7458 0.0000; 0.2692 0.7432 0.4973; 0.5156 0.0139 0.0029; 0.5194 0.0089 0.5027; 0.5009 0.2355 0.2606; 0.4843 0.2428 0.7516; 0.5088 0.5098 0.9964; 0.5143 0.5145 0.4980; 0.4826 0.7467 0.2511; 0.4825 0.7438 0.7494; 0.7425 0.0114 0.2464; 0.7352 0.0126 0.7480; 0.7652 0.2468 0.0005; 0.7699 0.2435 0.5012; 0.7333 0.5117 0.2553; 0.7311 0.5107 0.7518; 0.7473 0.7367 0.0108; 0.7658 0.7448 0.5026", "O": "0.1448 0.1622 0.1318; 0.1187 0.1546 0.3768; 0.1305 0.1445 0.6235; 0.1216 0.1551 0.8652; 0.0486 0.4137 0.1744; 0.1791 0.4068 0.4589; 0.0622 0.4178 0.6909; 0.1876 0.4184 0.9456; 0.1186 0.6721 0.1137; 0.1180 0.6492 0.3789; 0.1347 0.6464 0.6215; 0.1133 0.6475 0.8680; 0.0685 0.9192 0.2232; 0.1921 0.9217 0.4463; 0.0617 0.9118 0.6879; 0.1948 0.9059 0.9183; 0.3867 0.1379 0.1239; 0.3735 0.1099 0.3743; 0.3866 0.1074 0.6248; 0.3683 0.1006 0.8723; 0.4231 0.3493 0.4173; 0.3148 0.3369 0.6884; 0.4271 0.3420 0.9295; 0.3916 0.6241 0.1162; 0.3791 0.6188 0.3805; 0.3810 0.6037 0.6262; 0.3641 0.6094 0.8724; 0.3236 0.8585 0.1731; 0.4343 0.8497 0.4266; 0.3202 0.8404 0.6770; 0.4449 0.8439 0.9274; 0.6355 0.1447 0.1271; 0.6250 0.1425 0.3782; 0.6340 0.1494 0.6265; 0.6122 0.1452 0.8784; 0.5387 0.4108 0.1776; 0.6744 0.4064 0.4265; 0.5660 0.4134 0.6817; 0.6806 0.4167 0.9306; 0.6293 0.6397 0.1307; 0.6194 0.6495 0.3773; 0.6328 0.6461 0.6269; 0.6128 0.6463 0.8766; 0.5771 0.9088 0.1745; 0.6872 0.9105 0.4265; 0.5701 0.9104 0.6776; 0.7014 0.9145 0.9306; 0.8760 0.1216 0.1300; 0.8703 0.1046 0.3767; 0.8839 0.1079 0.6228; 0.8563 0.1228 0.8667; 0.8028 0.3446 0.1826; 0.9287 0.3444 0.4271; 0.8139 0.3456 0.6758; 0.9257 0.3566 0.9240; 0.8735 0.6066 0.1253; 0.8649 0.6082 0.3746; 0.8809 0.6012 0.6239; 0.8686 0.6467 0.8785; 0.8321 0.8506 0.1616; 0.9352 0.8365 0.4428; 0.8198 0.8422 0.6849"}}, "notes_on_the_results": {"doubts": ["The cell that is listed as tetragonal is so only on average. It has distorted with the cell's own period, and only 36% of the Hf and Zr that could have eight bonds keep them. An undistorted tetragonal phase would lie higher."]}, "run_times": ["one phase's search with PET-MAD, and its r²SCAN+rVV10 relaxations in our DFT code, 15 runs (94 atoms): 874 to 3,714 s each on 4 vCPUs (AMD EPYC).", "one phase's search with PET-MAD, and its r²SCAN+rVV10 relaxations in our DFT code, 5 runs (94 atoms): 1,791 to 3,249 s each on 8 vCPUs (AMD EPYC).", "tighter r²SCAN+rVV10 relaxations of the phases in our DFT code, 13 runs (94 atoms): 55 to 92 s each on 8 vCPUs (AMD EPYC, Intel Xeon).", "r²SCAN+rVV10 single points in our DFT code, with a search for lower electronic states and Bader charges (94 atoms): 1,359 s on 8 vCPUs (AMD EPYC).", "the phases, bands and saddle relaxed again in r²SCAN, in our DFT code, with steps from PET-MAD (94 atoms): 3,422 s on 8 vCPUs (AMD EPYC).", "tighter r²SCAN relaxations of the phases in our DFT code (94 atoms): 255 s on 8 vCPUs (AMD EPYC).", "r²SCAN single points in our DFT code, with a search for lower electronic states (94 atoms): 479 s on 16 vCPUs (AMD EPYC).", "the phases, bands and saddle relaxed again in PBEsol, in our DFT code, with steps from PET-MAD (94 atoms): 2,268 s on 8 vCPUs (AMD EPYC).", "tighter PBEsol relaxations of the phases in our DFT code (94 atoms): 199 s on 8 vCPUs (AMD EPYC).", "PBEsol single points in our DFT code, with a search for lower electronic states (94 atoms): 95 s on 16 vCPUs (AMD EPYC).", "the phases, bands and saddle relaxed again in LDA, in our DFT code, with steps from PET-MAD (94 atoms): 2,157 s on 8 vCPUs (AMD EPYC).", "tighter LDA relaxations of the phases in our DFT code (94 atoms): 231 s on 8 vCPUs (AMD EPYC).", "LDA single points in our DFT code, with a search for lower electronic states (94 atoms): 70 s on 16 vCPUs (AMD EPYC).", "HSE06 single points in our DFT code, with a search for lower electronic states (94 atoms): 77 s on one H200.", "r²SCAN+rVV10 single points in our DFT code, with a search for lower electronic states, 2 runs (94 atoms): 199 to 237 s each on 8 vCPUs (AMD EPYC).", "HSE06 single points in our DFT code, with a search for lower electronic states, 2 runs (94 atoms): 14 s each on one H100."]}